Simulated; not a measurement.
{"material": "amorphous AlTaO₄ on Si₃Ge", "family": "amorphous insulators on silicon, germanium and other cubic channels", "design": {"channel": "Si3Ge", "host": "Al", "guest": "Ta", "share": 0.5, "nitrogen": 0}, "what": "one periodic stack of amorphous AlTaO₄ and Si₃Ge(001), with two interfaces", "formula": "Al20Ta20Ge24O96Si64", "method": "A stack is periodic, with two abrupt interfaces on Si₃Ge(001), and has no native oxide, interlayer, hydrogen or fixed charge. The insulator has just enough extra anions to take the electrons of the faces' cut bonds. The channel is an unstrained, ordered cell of eight atoms, and not a random alloy. The insulator was melted and quenched between the faces by the learned potential PET-MAD, with every mass set to 25 u, under restraints that keep the channel whole, its back bonds free of anions, the anions apart and the film unpolarised. Then r²SCAN relaxed it for up to about eight steps at one k-point, with the channel's inner planes held, and lined up the two sides by the potentials at their atoms. The insulator's edges are medians over 6 cells of the glass alone, which PET-MAD quenched and r²SCAN relaxed. They are from PBE0 with 1/ε∞ of exact exchange, in one snapshot of PET-MAD's zero-point and 300 K vibrations. The channel's edges are HSE06's at r²SCAN's lattice, with the valence edge raised as spin–orbit coupling raises r²SCAN's. The code is our DFT code, but for the channel's lattice and spin–orbit shift and the glass's ε∞, which are VASP's.", "check_against_measurements": {"summary": "This method failed its check, against internal photoemission from one group on 12 channels and photoemission from seven groups on silicon. Between channels, a change in the insulator's conduction edge over the channel's valence edge was 0.68 eV off (root mean square), where 0.5 was allowed and predicting no change gives 0.70. A change of insulator was 0.69 eV off for electrons, against 0.64, and 0.87 for holes, against 0.92. Without silica, both were about twice as far off as predicting no change. Against internal photoemission, the conduction edges of insulators other than silica lay 0.5 eV too low on silicon, on average, and 0.5 eV too high on germanium. Barriers for holes were 0.7 eV too high on average, and Al₂O₃'s and HfO₂'s on silicon 0.9 to 2.3 eV too high. Nine of the alloy channels weren't compared, SiGe among them. The channel's gap, which the barrier for electrons subtracts, is unchecked, as are the density, the permittivity and the bonds.", "properties": {}}, "caveats": ["The potential feels no long-range field, and it sets where the ions near the interface end up, and so the interface's dipole. Melting eight pairs again in r²SCAN moved their mean barriers by up to 0.7 eV, and the standard errors leave that out.", "A stack has a gap if r²SCAN gives it over 0.3 eV at its one k-point. The others are averaged in, and the mean is unsound if they are the majority.", "By our own rule, a cell is partly crystallised if its cations' strongest Bragg peak is over half a perfect crystal's. Glassy ones have 0.15 to 0.4 of it, and some lie between.", "The hybrid's gaps of these glasses can miss those of real films by about 2 eV either way. Silica's is 9.9 eV against a measured 8.9 (Afanas'ev and Stesmans, 2000)."], "against_photoemission": "This very pair wasn't compared. In the check's Al₂O₃ on Si, the insulator's conduction edge over the channel's valence edge is 1.37 eV below the median of 4 series of measurements (whose values span 0.6 eV), and the barrier for holes is 1.87 eV above the median of 6 series of measurements (whose values span 1.0 eV). In the check's Al₂Hf₂O₇ on Si, the insulator's conduction edge over the channel's valence edge is 0.76 eV below one group's measured value, and the barrier for holes is 1.77 eV above one group's measured value. In the check's AlLaO₃ on Si, the insulator's conduction edge over the channel's valence edge is within 0.1 eV of one group's measured value, and the barrier for holes is 0.36 eV above what follows from that group's gap of the insulator. In the check's Ta₂O₅ on Si, the barrier for holes is 0.53 eV above one group's measured value. This design may miss by another amount.", "this_stack": {"electron_barrier_ev": 0.775, "hole_barrier_ev": 4.672, "r2scan_gap_at_one_k_point_ev": 0.82}, "mean_of_all_stacks": {"electron_barrier_ev": 1.028, "hole_barrier_ev": 4.418, "percent_with_a_gap": 90.0}, "partly_crystallised": false, "strongest_bragg_peak_of_the_cations": 0.325, "mean_atom_of_the_channel_faces": {"bonds_to_insulator_anions": 2.062, "bonds_to_insulator_cations": 0.0, "bonds_along_the_face": 0.0, "share_with_under_four_bonds": 0.0}, "largest_force_left_ev_angstrom": 0.075, "quench_ps": 13.8, "structure_from_learned_potential": {"lattice_angstrom": [[10.99, 0.0, 0.0], [0.0, 10.99, 0.0], [0.0, 0.0, 32.889]], "sites_fractional": [["Si", 0.0014, 0.0062, 0.4085], ["Si", 0.2082, 0.1998, 0.4274], ["Si", 0.0132, 0.5284, 0.4157], ["Si", 0.2238, 0.7245, 0.4157], ["Si", 0.5235, 0.0176, 0.4249], ["Si", 0.7161, 0.2347, 0.423], ["Si", 0.5123, 0.5133, 0.4219], ["Si", 0.8113, 0.7937, 0.4201], ["Ge", 0.1223, 0.3645, 0.3829], ["Si", 0.3711, 0.1201, 0.3831], ["Ge", 0.1254, 0.8688, 0.3726], ["Si", 0.3822, 0.6289, 0.378], ["Ge", 0.6086, 0.367, 0.3776], ["Si", 0.867, 0.1393, 0.3771], ["Ge", 0.6338, 0.8755, 0.3824], ["Si", 0.8815, 0.6386, 0.3737], ["Si", 0.9985, 0.254, 0.3352], ["Ge", 0.2563, 0.0008, 0.3348], ["Si", 0.0007, 0.7508, 0.3305], ["Ge", 0.2526, 0.4958, 0.3374], ["Si", 0.4891, 0.2424, 0.3355], ["Ge", 0.7497, 0.003, 0.3352], ["Si", 0.5043, 0.754, 0.3363], ["Ge", 0.7471, 0.4993, 0.3365], ["Si", 0.1236, 0.1264, 0.2924], ["Si", 0.3764, 0.3736, 0.2924], ["Si", 0.1236, 0.6264, 0.2924], ["Si", 0.3764, 0.8736, 0.2924], ["Si", 0.6236, 0.1264, 0.2924], ["Si", 0.8764, 0.3736, 0.2924], ["Si", 0.6236, 0.6264, 0.2924], ["Si", 0.8764, 0.8736, 0.2924], ["Si", 0.9986, 0.0014, 0.2515], ["Si", 0.2514, 0.2486, 0.2515], ["Si", 0.9986, 0.5014, 0.2515], ["Si", 0.2514, 0.7486, 0.2515], ["Si", 0.4986, 0.0014, 0.2515], ["Si", 0.7514, 0.2486, 0.2515], ["Si", 0.4986, 0.5014, 0.2515], ["Si", 0.7514, 0.7486, 0.2515], ["Ge", 0.1236, 0.3736, 0.2098], ["Si", 0.3764, 0.1264, 0.2098], ["Ge", 0.1236, 0.8736, 0.2098], ["Si", 0.3764, 0.6264, 0.2098], ["Ge", 0.6236, 0.3736, 0.2098], ["Si", 0.8764, 0.1264, 0.2098], ["Ge", 0.6236, 0.8736, 0.2098], ["Si", 0.8764, 0.6264, 0.2098], ["Si", 0.9986, 0.2486, 0.1671], ["Ge", 0.2514, 0.0014, 0.1671], ["Si", 0.9986, 0.7486, 0.1671], ["Ge", 0.2514, 0.5014, 0.1671], ["Si", 0.4986, 0.2486, 0.1671], ["Ge", 0.7514, 0.0014, 0.1671], ["Si", 0.4986, 0.7486, 0.1671], ["Ge", 0.7514, 0.5014, 0.1671], ["Si", 0.1236, 0.1264, 0.1253], ["Si", 0.3764, 0.3736, 0.1253], ["Si", 0.1236, 0.6264, 0.1253], ["Si", 0.3764, 0.8736, 0.1253], ["Si", 0.6236, 0.1264, 0.1253], ["Si", 0.8764, 0.3736, 0.1253], ["Si", 0.6236, 0.6264, 0.1253], ["Si", 0.8764, 0.8736, 0.1253], ["Si", 0.9997, 0.0016, 0.0841], ["Si", 0.2533, 0.2487, 0.0833], ["Si", 0.0063, 0.4955, 0.0849], ["Si", 0.2448, 0.7566, 0.0869], ["Si", 0.5073, 0.9944, 0.0856], ["Si", 0.7483, 0.2474, 0.0846], ["Si", 0.5009, 0.4989, 0.0849], ["Si", 0.7538, 0.7472, 0.0837], ["Ge", 0.126, 0.37, 0.0393], ["Si", 0.3874, 0.1218, 0.0466], ["Ge", 0.1228, 0.8761, 0.0417], ["Si", 0.3753, 0.6347, 0.0502], ["Ge", 0.615, 0.364, 0.0421], ["Si", 0.8771, 0.1266, 0.0434], ["Ge", 0.6295, 0.8694, 0.0404], ["Si", 0.8836, 0.6219, 0.0453], ["Si", 0.9795, 0.2596, 0.0004], ["Ge", 0.282, 0.9853, 0.0025], ["Si", 0.9917, 0.6987, 0.9906], ["Ge", 0.2369, 0.5402, 0.0047], ["Si", 0.519, 0.2135, 0.0001], ["Ge", 0.7455, 0.0135, 0.9957], ["Si", 0.4731, 0.7648, 0.006], ["Ge", 0.7765, 0.468, 0.0073], ["O", 0.7164, 0.5241, 0.9606], ["Al", 0.012, 0.2665, 0.7254], ["O", 0.228, 0.5693, 0.7024], ["Al", 0.7404, 0.3885, 0.7228], ["O", 0.139, 0.6273, 0.8995], ["O", 0.622, 0.4557, 0.5147], ["O", 0.1261, 0.6193, 0.4308], ["Al", 0.8804, 0.7199, 0.5084], ["Ta", 0.3332, 0.1618, 0.6083], ["Al", 0.4788, 0.4106, 0.8586], ["O", 0.4006, 0.2757, 0.7174], ["O", 0.5083, 0.5365, 0.8976], ["O", 0.7842, 0.2296, 0.6138], ["Ta", 0.4711, 0.5326, 0.5214], ["O", 0.6377, 0.3387, 0.7623], ["Ta", 0.6245, 0.6248, 0.9282], ["Al", 0.7147, 0.3321, 0.8097], ["Ta", 0.0738, 0.312, 0.8657], ["O", 0.0335, 0.1776, 0.9644], ["O", 0.1244, 0.8553, 0.578], ["O", 0.821, 0.5779, 0.5226], ["Ta", 0.3041, 0.6068, 0.9037], ["O", 0.483, 0.6036, 0.5739], ["O", 0.5918, 0.4404, 0.6223], ["Al", 0.3212, 0.8832, 0.8553], ["Al", 0.8922, 0.6737, 0.6541], ["O", 0.1846, 0.2304, 0.8991], ["O", 0.5699, 0.6842, 0.8305], ["O", 0.2909, 0.7374, 0.6269], ["O", 0.8832, 0.3623, 0.9853], ["Ta", 0.6273, 0.6869, 0.7109], ["O", 0.7973, 0.7298, 0.4637], ["O", 0.4136, 0.491, 0.7284], ["O", 0.2731, 0.7977, 0.4557], ["Al", 0.9315, 0.9038, 0.9322], ["O", 0.3618, 0.7598, 0.8898], ["O", 0.5538, 0.0402, 0.9125], ["O", 0.0534, 0.6985, 0.667], ["O", 0.0478, 0.9907, 0.9081], ["O", 0.6777, 0.2913, 0.6864], ["O", 0.2601, 0.2012, 0.5599], ["O", 0.1367, 0.4193, 0.516], ["Ta", 0.9217, 0.5656, 0.7885], ["Al", 0.2757, 0.4509, 0.8136], ["O", 0.9365, 0.9599, 0.8286], ["O", 0.1405, 0.3716, 0.8177], ["Ta", 0.9611, 0.8884, 0.5825], ["Al", 0.486, 0.5634, 0.6241], ["O", 0.9074, 0.9077, 0.4306], ["Ta", 0.4174, 0.1353, 0.9102], ["O", 0.3451, 0.4989, 0.6426], ["O", 0.9764, 0.8817, 0.7231], ["O", 0.6568, 0.7861, 0.916], ["O", 0.6349, 0.1296, 0.988], ["O", 0.4314, 0.8874, 0.8139], ["Al", 0.8842, 0.1346, 0.6426], ["O", 0.5209, 0.6729, 0.9708], ["O", 0.302, 0.0013, 0.6189], ["O", 0.9472, 0.7932, 0.8919], ["O", 0.1006, 0.0936, 0.4335], ["O", 0.2643, 0.5931, 0.7915], ["Ta", 0.3245, 0.6501, 0.7434], ["Ta", 0.193, 0.602, 0.6408], ["Al", 0.6919, 0.5855, 0.838], ["O", 0.9033, 0.3915, 0.7208], ["O", 0.2566, 0.2367, 0.4715], ["O", 0.7562, 0.3171, 0.4621], ["O", 0.506, 0.1835, 0.6141], ["O", 0.1576, 0.331, 0.7264], ["O", 0.7917, 0.0267, 0.7619], ["O", 0.3305, 0.0293, 0.8765], ["O", 0.5445, 0.6636, 0.6633], ["O", 0.9508, 0.0413, 0.6065], ["O", 0.7788, 0.6495, 0.7975], ["O", 0.0025, 0.6377, 0.7457], ["Al", 0.6673, 0.9364, 0.9002], ["O", 0.9994, 0.6098, 0.835], ["O", 0.807, 0.0318, 0.6762], ["Ta", 0.3969, 0.8174, 0.4957], ["O", 0.3019, 0.6459, 0.5174], ["O", 0.8521, 0.4107, 0.7999], ["O", 0.3091, 0.538, 0.9555], ["O", 0.3615, 0.8754, 0.5475], ["O", 0.651, 0.5549, 0.4379], ["Al", 0.0428, 0.8961, 0.8614], ["O", 0.4171, 0.3815, 0.8041], ["Ta", 0.15, 0.5817, 0.5299], ["O", 0.7455, 0.186, 0.8244], ["Ta", 0.5848, 0.8329, 0.8053], ["O", 0.3186, 0.4754, 0.8648], ["O", 0.4717, 0.9502, 0.4666], ["O", 0.5177, 0.705, 0.4972], ["Ta", 0.8153, 0.9219, 0.7184], ["O", 0.9719, 0.1924, 0.8508], ["O", 0.135, 0.6657, 0.994], ["Al", 0.0741, 0.7549, 0.7181], ["O", 0.9212, 0.494, 0.4524], ["O", 0.3864, 0.8684, 0.9862], ["O", 0.7887, 0.9787, 0.9375], ["O", 0.7751, 0.5969, 0.8837], ["O", 0.4639, 0.2631, 0.8773], ["O", 0.2743, 0.2572, 0.6494], ["Ta", 0.6361, 0.2852, 0.6325], ["O", 0.373, 0.402, 0.5363], ["Al", 0.2556, 0.3086, 0.5183], ["Ta", 0.957, 0.6091, 0.8947], ["O", 0.9844, 0.1732, 0.7658], ["O", 0.8649, 0.5209, 0.6505], ["O", 0.668, 0.8387, 0.7481], ["O", 0.9844, 0.4322, 0.8927], ["O", 0.6929, 0.5411, 0.724], ["O", 0.1304, 0.5846, 0.587], ["O", 0.4881, 0.7144, 0.7479], ["O", 0.269, 0.0618, 0.9536], ["O", 0.037, 0.6851, 0.5091], ["O", 0.6689, 0.9169, 0.8452], ["Al", 0.962, 0.4088, 0.6661], ["O", 0.1134, 0.4424, 0.6548], ["O", 0.8827, 0.7752, 0.6141], ["O", 0.2246, 0.7836, 0.7321], ["O", 0.9641, 0.8396, 0.9788], ["O", 0.7845, 0.7539, 0.6894], ["O", 0.431, 0.4913, 0.4617], ["Ta", 0.2848, 0.383, 0.693], ["O", 0.8807, 0.8611, 0.5341], ["O", 0.4406, 0.2383, 0.9597], ["O", 0.6235, 0.1237, 0.4376], ["O", 0.6324, 0.4356, 0.8394], ["O", 0.1755, 0.8534, 0.8412], ["Al", 0.1326, 0.109, 0.9308], ["Ta", 0.7585, 0.4902, 0.4781], ["Al", 0.2779, 0.8619, 0.593], ["O", 0.9409, 0.6207, 0.9512], ["Ta", 0.8839, 0.1027, 0.8053], ["Al", 0.4774, 0.3616, 0.7544], ["O", 0.9722, 0.239, 0.6716]]}, "structure_after_r2scan": {"lattice_angstrom": [[10.99, 0.0, 0.0], [0.0, 10.99, 0.0], [0.0, 0.0, 32.889]], "sites_fractional": [["Si", 0.9975, 0.0042, 0.408], ["Si", 0.2066, 0.1976, 0.4244], ["Si", 0.0143, 0.5287, 0.4139], ["Si", 0.2213, 0.7255, 0.4136], ["Si", 0.524, 0.0222, 0.4231], ["Si", 0.7145, 0.2394, 0.4212], ["Si", 0.5071, 0.5136, 0.4184], ["Si", 0.8085, 0.7904, 0.4169], ["Ge", 0.1204, 0.3632, 0.3824], ["Si", 0.3697, 0.1194, 0.3822], ["Ge", 0.1215, 0.8694, 0.3716], ["Si", 0.3802, 0.6322, 0.3766], ["Ge", 0.6054, 0.367, 0.376], ["Si", 0.8658, 0.1405, 0.3774], ["Ge", 0.6321, 0.8762, 0.3822], ["Si", 0.8829, 0.6373, 0.372], ["Si", 0.9972, 0.2525, 0.3346], ["Ge", 0.2555, 0.0, 0.334], ["Si", 0.0003, 0.7503, 0.3292], ["Ge", 0.2514, 0.4958, 0.3368], ["Si", 0.4876, 0.2405, 0.3343], ["Ge", 0.7502, 0.0038, 0.335], ["Si", 0.5043, 0.7552, 0.3354], ["Ge", 0.7467, 0.4988, 0.3356], ["Si", 0.1236, 0.1264, 0.2924], ["Si", 0.3764, 0.3736, 0.2924], ["Si", 0.1236, 0.6264, 0.2924], ["Si", 0.3764, 0.8736, 0.2924], ["Si", 0.6236, 0.1264, 0.2924], ["Si", 0.8764, 0.3736, 0.2924], ["Si", 0.6236, 0.6264, 0.2924], ["Si", 0.8764, 0.8736, 0.2924], ["Si", 0.9986, 0.0014, 0.2515], ["Si", 0.2514, 0.2486, 0.2515], ["Si", 0.9986, 0.5014, 0.2515], ["Si", 0.2514, 0.7486, 0.2515], ["Si", 0.4986, 0.0014, 0.2515], ["Si", 0.7514, 0.2486, 0.2515], ["Si", 0.4986, 0.5014, 0.2515], ["Si", 0.7514, 0.7486, 0.2515], ["Ge", 0.1236, 0.3736, 0.2098], ["Si", 0.3764, 0.1264, 0.2098], ["Ge", 0.1236, 0.8736, 0.2098], ["Si", 0.3764, 0.6264, 0.2098], ["Ge", 0.6236, 0.3736, 0.2098], ["Si", 0.8764, 0.1264, 0.2098], ["Ge", 0.6236, 0.8736, 0.2098], ["Si", 0.8764, 0.6264, 0.2098], ["Si", 0.9986, 0.2486, 0.1671], ["Ge", 0.2514, 0.0014, 0.1671], ["Si", 0.9986, 0.7486, 0.1671], ["Ge", 0.2514, 0.5014, 0.1671], ["Si", 0.4986, 0.2486, 0.1671], ["Ge", 0.7514, 0.0014, 0.1671], ["Si", 0.4986, 0.7486, 0.1671], ["Ge", 0.7514, 0.5014, 0.1671], ["Si", 0.1236, 0.1264, 0.1253], ["Si", 0.3764, 0.3736, 0.1253], ["Si", 0.1236, 0.6264, 0.1253], ["Si", 0.3764, 0.8736, 0.1253], ["Si", 0.6236, 0.1264, 0.1253], ["Si", 0.8764, 0.3736, 0.1253], ["Si", 0.6236, 0.6264, 0.1253], ["Si", 0.8764, 0.8736, 0.1253], ["Si", 0.0013, 1.0, 0.0838], ["Si", 0.2524, 0.2495, 0.083], ["Si", 0.0056, 0.4964, 0.084], ["Si", 0.244, 0.758, 0.0865], ["Si", 0.5057, 0.9952, 0.0848], ["Si", 0.7453, 0.2482, 0.0837], ["Si", 0.4998, 0.4992, 0.0844], ["Si", 0.7538, 0.7468, 0.0831], ["Ge", 0.1253, 0.3699, 0.0377], ["Si", 0.3814, 0.1195, 0.0453], ["Ge", 0.1098, 0.8634, 0.0407], ["Si", 0.3717, 0.6332, 0.0491], ["Ge", 0.6113, 0.3655, 0.04], ["Si", 0.877, 0.1261, 0.0433], ["Ge", 0.6269, 0.8672, 0.0388], ["Si", 0.8839, 0.6231, 0.0436], ["Si", 0.9742, 0.2603, 0.9995], ["Ge", 0.2698, 0.983, 0.0026], ["Si", 0.9986, 0.7149, 0.9926], ["Ge", 0.2346, 0.5398, 0.0029], ["Si", 0.5134, 0.2117, 0.9997], ["Ge", 0.7398, 0.0171, 0.9958], ["Si", 0.4651, 0.7667, 0.0051], ["Ge", 0.7752, 0.4703, 0.0067], ["O", 0.712, 0.5303, 0.9601], ["Al", 0.9917, 0.2689, 0.72], ["O", 0.2115, 0.5712, 0.6983], ["Al", 0.7189, 0.3899, 0.7173], ["O", 0.1293, 0.6219, 0.8969], ["O", 0.6169, 0.467, 0.5115], ["O", 0.1279, 0.618, 0.4305], ["Al", 0.8735, 0.7233, 0.5051], ["Ta", 0.3159, 0.1682, 0.6042], ["Al", 0.4682, 0.4092, 0.8569], ["O", 0.381, 0.2782, 0.714], ["O", 0.5051, 0.5352, 0.8947], ["O", 0.7677, 0.2373, 0.6095], ["Ta", 0.4641, 0.537, 0.5169], ["O", 0.6212, 0.3418, 0.7581], ["Ta", 0.616, 0.6251, 0.9274], ["Al", 0.7014, 0.3327, 0.8052], ["Ta", 0.0577, 0.3134, 0.8635], ["O", 0.024, 0.1794, 0.9623], ["O", 0.1092, 0.8637, 0.5735], ["O", 0.8191, 0.581, 0.5208], ["Ta", 0.2941, 0.6058, 0.9023], ["O", 0.4695, 0.6118, 0.5696], ["O", 0.5769, 0.4487, 0.6187], ["Al", 0.3093, 0.8832, 0.8534], ["Al", 0.8747, 0.6775, 0.6486], ["O", 0.1682, 0.23, 0.896], ["O", 0.5584, 0.687, 0.8266], ["O", 0.2701, 0.7452, 0.6237], ["O", 0.8779, 0.3627, 0.9838], ["Ta", 0.6084, 0.6902, 0.7056], ["O", 0.7913, 0.7199, 0.4601], ["O", 0.3942, 0.4918, 0.725], ["O", 0.2684, 0.8047, 0.4529], ["Al", 0.919, 0.9065, 0.9284], ["O", 0.3498, 0.759, 0.8871], ["O", 0.541, 0.0373, 0.9105], ["O", 0.0349, 0.6986, 0.6632], ["O", 0.0353, 0.994, 0.904], ["O", 0.6523, 0.2926, 0.6816], ["O", 0.2457, 0.2083, 0.5558], ["O", 0.1289, 0.4222, 0.5107], ["Ta", 0.9108, 0.5617, 0.7872], ["Al", 0.2633, 0.4536, 0.812], ["O", 0.9273, 0.962, 0.8241], ["O", 0.1262, 0.3777, 0.8164], ["Ta", 0.9459, 0.8952, 0.5771], ["Al", 0.4694, 0.5694, 0.6193], ["O", 0.9039, 0.9034, 0.43], ["Ta", 0.4058, 0.1336, 0.9095], ["O", 0.3289, 0.504, 0.6381], ["O", 0.9586, 0.8795, 0.7183], ["O", 0.648, 0.7845, 0.9124], ["O", 0.631, 0.1317, 0.9858], ["O", 0.4195, 0.8868, 0.8116], ["Al", 0.866, 0.139, 0.6373], ["O", 0.5092, 0.6771, 0.968], ["O", 0.2851, 0.0079, 0.6146], ["O", 0.9365, 0.7946, 0.888], ["O", 0.0999, 0.0906, 0.4321], ["O", 0.2511, 0.5941, 0.7885], ["Ta", 0.3076, 0.6516, 0.7399], ["Ta", 0.1768, 0.6056, 0.6359], ["Al", 0.6772, 0.586, 0.837], ["O", 0.8809, 0.3914, 0.7146], ["O", 0.2566, 0.237, 0.4684], ["O", 0.7517, 0.3257, 0.46], ["O", 0.4879, 0.1908, 0.609], ["O", 0.1365, 0.3355, 0.7214], ["O", 0.7769, 0.0208, 0.7586], ["O", 0.3189, 0.0286, 0.8749], ["O", 0.5232, 0.672, 0.6583], ["O", 0.9312, 0.048, 0.6005], ["O", 0.7649, 0.6409, 0.7949], ["O", 0.9841, 0.6364, 0.7429], ["Al", 0.6568, 0.936, 0.8986], ["O", 0.9853, 0.6104, 0.8332], ["O", 0.7928, 0.0354, 0.6717], ["Ta", 0.3911, 0.8245, 0.4926], ["O", 0.2924, 0.6478, 0.513], ["O", 0.8426, 0.4046, 0.796], ["O", 0.3062, 0.5293, 0.9527], ["O", 0.3511, 0.8771, 0.5449], ["O", 0.6443, 0.5582, 0.4344], ["Al", 0.0313, 0.8975, 0.858], ["O", 0.4026, 0.3813, 0.8011], ["Ta", 0.1409, 0.5849, 0.5241], ["O", 0.7281, 0.1837, 0.818], ["Ta", 0.5735, 0.8359, 0.8022], ["O", 0.312, 0.4779, 0.8623], ["O", 0.4705, 0.9563, 0.465], ["O", 0.5087, 0.7085, 0.4928], ["Ta", 0.7991, 0.9224, 0.7134], ["O", 0.955, 0.1968, 0.8455], ["O", 0.1356, 0.6586, 0.9857], ["Al", 0.0553, 0.7512, 0.7146], ["O", 0.9205, 0.4967, 0.4506], ["O", 0.3776, 0.8694, 0.9852], ["O", 0.7768, 0.9809, 0.9345], ["O", 0.7652, 0.595, 0.8817], ["O", 0.4498, 0.2624, 0.8759], ["O", 0.2556, 0.2638, 0.6455], ["Ta", 0.6183, 0.2919, 0.6271], ["O", 0.3668, 0.4054, 0.5329], ["Al", 0.2492, 0.314, 0.5138], ["Ta", 0.9454, 0.6109, 0.8953], ["O", 0.9656, 0.1718, 0.7595], ["O", 0.8473, 0.5247, 0.6447], ["O", 0.6528, 0.8374, 0.7433], ["O", 0.9703, 0.4326, 0.8912], ["O", 0.6694, 0.5416, 0.7171], ["O", 0.1219, 0.5874, 0.5817], ["O", 0.4707, 0.7163, 0.7433], ["O", 0.2582, 0.0614, 0.952], ["O", 0.0305, 0.6954, 0.5054], ["O", 0.6574, 0.9173, 0.8428], ["Al", 0.9434, 0.412, 0.6605], ["O", 0.0944, 0.4479, 0.6496], ["O", 0.8712, 0.7804, 0.609], ["O", 0.2051, 0.7828, 0.7287], ["O", 0.9522, 0.8455, 0.9743], ["O", 0.7655, 0.7564, 0.6833], ["O", 0.4255, 0.4912, 0.4586], ["Ta", 0.2663, 0.3862, 0.6892], ["O", 0.8663, 0.867, 0.5288], ["O", 0.4357, 0.235, 0.9585], ["O", 0.6238, 0.1274, 0.4365], ["O", 0.6194, 0.4349, 0.8354], ["O", 0.1646, 0.8558, 0.8377], ["Al", 0.1215, 0.1084, 0.929], ["Ta", 0.756, 0.5003, 0.4744], ["Al", 0.2621, 0.8681, 0.5889], ["O", 0.9383, 0.6318, 0.9502], ["Ta", 0.8705, 0.1035, 0.8009], ["Al", 0.4596, 0.3629, 0.7512], ["O", 0.9561, 0.2422, 0.6659]]}, "definitions": "The barrier for holes is the channel's valence edge less the insulator's, and that for electrons is the insulator's conduction edge less the channel's. By our own rule, the glass's valence edge passes over one filled level for every 20 anions, which in oxides usually puts it 0.2 to 0.7 eV under the highest, and with nitrogen can put it further. Its conduction edge passes over up to as many empty levels that are spread over fewer than ten atoms.", "run_times": ["r²SCAN and HSE06 on the channel's crystal in our DFT code (8 atoms): 120 s on 16 vCPUs (Intel Xeon).", "melt, quench and vibrations of the glass with PET-MAD, 6 runs (108 atoms): 1,697 to 1,790 s each on 4 vCPUs (AMD EPYC).", "r²SCAN relaxation of the glass in our DFT code, 6 runs (108 atoms): 125 to 575 s each on 16 vCPUs (AMD EPYC).", "levels of the glass in our DFT code, once with HSE06 and twice with dielectric-dependent PBE0, 6 runs (108 atoms): 189 to 618 s each on 16 vCPUs (AMD EPYC, Intel Xeon).", "melt and quench of the insulator on the channel with PET-MAD, 10 runs (224 atoms): 585 to 1,493 s each on 16 vCPUs (AMD EPYC, Intel Xeon).", "r²SCAN relaxation of the stack in our DFT code, 10 runs (224 atoms): 137 to 321 s each on 16 vCPUs (AMD EPYC, Intel Xeon)."]}